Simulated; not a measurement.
{"formula": "LiSr4Tl3", "space_group": "R-3m", "property": "magnetic ground state among collinear orders", "method": {"name": "r²SCAN", "program": "dft", "known_error": "On metals with no moment on V to Ni or in an f shell in our tests, it told rightly whether a magnet has a net moment or is an antiferromagnet in 4 of 7, gave moments to 7 of 18 that have no magnetic order, and made weak magnets' moments several times too large. Its competing phases and elements may have used any of our builds. Put on one zero, their energies agreed within 0.13 meV per atom in nine of ten, but about one magnetic run in fifty ended in another state."}, "notes": ["The moments are spins alone, and a site's is that within a sphere whose radius is about 0.4 of its atom's shortest bond.", "A label such as Tl1 counts that element's sites, in the structure's order.", "The values with spin–orbit coupling rest on a further run, with no atom moved and the spins started along c. All the others leave it out."], "caution": "Some of these results are doubtful; see the notes after them.", "values": {"magnetic_order": "ferrimagnetic", "kind_of_order_is_decided_in_this_method": true, "net_moment_μB_per_formula_unit": 0.11, "magnetisation_T": 0.005, "site_moments_μB": {"Li": -0.15, "Tl1": -0.15, "Tl2": 0.15}, "spin_polarisation_at_fermi_level_percent": -49, "with_spin_orbit": {"sizes_of_spin_moments_μB": {"Li": 0.14, "Tl": 0.12}, "net_spin_moment_μB_per_formula_unit": 0.06}, "without_it_on_the_same_k_points": {"sizes_of_spin_moments_μB": {"Li": 0.2, "Tl": 0.18}, "net_spin_moment_μB_per_formula_unit": 0.01}, "list_of_orders": [{"order": "the ground state's order (spins opposed in all of the Tl1–Tl2 pairs at 4.17 Å)", "energy_meV_per_magnetic_atom": 0}, {"order": "no moments", "energy_meV_per_magnetic_atom": 5.2}]}, "structure": {"cell": {"a": 5.775, "c": 28.351}, "sites": [["Li", "3a", 0, 0, 0], ["Sr", "6c", 0, 0, 0.1278], ["Sr", "6c", 0, 0, 0.3781], ["Tl", "3b", 0, 0, 0.5], ["Tl", "6c", 0, 0, 0.2548]], "relaxed_in": "r²SCAN", "starting_structure": "a calculated one from the Alexandria database"}, "ground_state": {"method": "r²SCAN", "program": "dft", "energy_above_hull_meV_per_atom": 2}, "notes_on_the_results": {"notes": ["By their coarse meshes of k-points, the list's energies can be several meV off.", "The polarisation is averaged over about 0.1 eV, and is negative since it favours the minority spin.", "Spins are opposed in all of the Li–Tl2 pairs at 4.01 Å and in all of the Tl1–Tl2 pairs at 4.17 Å. DFT often gives a metal weak moments that the real one lacks, so this one's may not be real.", "This is the lowest state found from ten collinear starts. The list's distances and energies, per Li or Tl atom, are from rougher runs with fewer k-points, on the structure relaxed from parallel spins. Some spins of a parallel start turned over by themselves, so there is no relaxed parallel state to compare with.", "Spin–orbit coupling takes the ground state's density of states at the Fermi level from 0.49 to 0.60 per eV per atom."]}}